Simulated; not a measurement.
{"material": "amorphous Sc₀.₆Tb₀.₄O₁.₅ on Si", "family": "amorphous insulators on silicon, germanium and other cubic channels", "design": {"channel": "Si", "host": "Sc", "guest": "Tb", "share": 0.4, "nitrogen": 0}, "what": "one periodic stack of amorphous Sc₀.₆Tb₀.₄O₁.₅ and Si(001), with two interfaces", "formula": "Sc28Tb18O85Si88", "method": "A stack is periodic, with two abrupt interfaces on Si(001), and has no native oxide, interlayer, hydrogen or fixed charge. The insulator has just enough extra anions to take the electrons of the faces' cut bonds. The insulator was melted and quenched between the faces by the learned potential PET-MAD, with every mass set to 25 u, under restraints that keep the channel whole, its back bonds free of anions, the anions apart and the film unpolarised. Then r²SCAN relaxed it for up to about eight steps at one k-point, with the channel's inner planes held, and lined up the two sides by the potentials at their atoms. The insulator's edges are medians over 6 cells of the glass alone, which PET-MAD quenched and r²SCAN relaxed. They are from PBE0 with 1/ε∞ of exact exchange, in one snapshot of PET-MAD's zero-point and 300 K vibrations. The channel's edges are HSE06's at r²SCAN's lattice, with the valence edge raised as spin–orbit coupling raises r²SCAN's. The code is our DFT code, but for the channel's lattice and spin–orbit shift and the glass's ε∞, which are VASP's.", "check_against_measurements": {"summary": "This method failed its check, against internal photoemission from one group on 12 channels and photoemission from seven groups on silicon. Between channels, a change in the insulator's conduction edge over the channel's valence edge was 0.68 eV off (root mean square), where 0.5 was allowed and predicting no change gives 0.70. A change of insulator was 0.69 eV off for electrons, against 0.64, and 0.87 for holes, against 0.92. Without silica, both were about twice as far off as predicting no change. Against internal photoemission, the conduction edges of insulators other than silica lay 0.5 eV too low on silicon, on average, and 0.5 eV too high on germanium. Barriers for holes were 0.7 eV too high on average, and Al₂O₃'s and HfO₂'s on silicon 0.9 to 2.3 eV too high. Nine of the alloy channels weren't compared, SiGe among them. The channel's gap, which the barrier for electrons subtracts, is unchecked, as are the density, the permittivity and the bonds.", "properties": {}}, "known_limit": "Where our DFT code holds a lanthanide's 4f shell in the core, it uses pslibrary's PAW files with an added f projector. That projector was set by agreement with VASP, so a repeat in VASP isn't wholly independent.", "caveats": ["The potential feels no long-range field, and it sets where the ions near the interface end up, and so the interface's dipole. Melting eight pairs again in r²SCAN moved their mean barriers by up to 0.7 eV, and the standard errors leave that out.", "A stack has a gap if r²SCAN gives it over 0.3 eV at its one k-point. The others are averaged in, and the mean is unsound if they are the majority.", "The learned potential treated Tb as Y. DFT has Tb with its 4f shell in the core, so the edges leave out any 4f levels.", "By our own rule, a cell is partly crystallised if its cations' strongest Bragg peak is over half a perfect crystal's. Glassy ones have 0.15 to 0.4 of it, and some lie between.", "The hybrid's gaps of these glasses can miss those of real films by about 2 eV either way. Silica's is 9.9 eV against a measured 8.9 (Afanas'ev and Stesmans, 2000)."], "against_photoemission": "This very pair wasn't compared. In the check's Sc₂O₃ on Si, the insulator's conduction edge over the channel's valence edge is 0.33 eV below one group's measured value, and the barrier for holes is 0.51 eV above what follows from that group's gap of the insulator. This design may miss by another amount.", "this_stack": {"electron_barrier_ev": 1.378, "hole_barrier_ev": 3.112, "r2scan_gap_at_one_k_point_ev": 1.303}, "mean_of_all_stacks": {"electron_barrier_ev": 1.682, "hole_barrier_ev": 2.811, "percent_with_a_gap": 90.0}, "partly_crystallised": false, "strongest_bragg_peak_of_the_cations": 0.363, "mean_atom_of_the_channel_faces": {"bonds_to_insulator_anions": 2.0, "bonds_to_insulator_cations": 0.0, "bonds_along_the_face": 0.0, "share_with_under_four_bonds": 0.0}, "largest_force_left_ev_angstrom": 0.059, "quench_ps": 13.8, "structure_from_learned_potential": {"lattice_angstrom": [[10.88, 0.0, 0.0], [0.0, 10.88, 0.0], [0.0, 0.0, 31.33]], "sites_fractional": [["Si", 0.0153, 0.0315, 0.4362], ["Si", 0.2169, 0.2474, 0.4366], ["Si", 0.0213, 0.5389, 0.434], ["Si", 0.247, 0.7351, 0.4349], ["Si", 0.5042, 0.0421, 0.4394], ["Si", 0.7365, 0.2258, 0.4351], ["Si", 0.5195, 0.5147, 0.4271], ["Si", 0.718, 0.7466, 0.4359], ["Si", 0.1184, 0.387, 0.3909], ["Si", 0.3662, 0.1407, 0.3934], ["Si", 0.1314, 0.8833, 0.395], ["Si", 0.3728, 0.6233, 0.3878], ["Si", 0.6361, 0.3723, 0.3906], ["Si", 0.8739, 0.1238, 0.3893], ["Si", 0.6104, 0.8891, 0.3942], ["Si", 0.8728, 0.6421, 0.3933], ["Si", 0.9983, 0.254, 0.3475], ["Si", 0.2531, 0.0046, 0.349], ["Si", 0.0038, 0.759, 0.3492], ["Si", 0.2487, 0.4981, 0.346], ["Si", 0.5008, 0.253, 0.3482], ["Si", 0.7468, 0.9976, 0.3479], ["Si", 0.4993, 0.7552, 0.3477], ["Si", 0.7566, 0.5052, 0.3484], ["Si", 0.125, 0.125, 0.3038], ["Si", 0.375, 0.375, 0.3038], ["Si", 0.125, 0.625, 0.3038], ["Si", 0.375, 0.875, 0.3038], ["Si", 0.625, 0.125, 0.3038], ["Si", 0.875, 0.375, 0.3038], ["Si", 0.625, 0.625, 0.3038], ["Si", 0.875, 0.875, 0.3038], ["Si", 0.0, 0.0, 0.2604], ["Si", 0.25, 0.25, 0.2604], ["Si", 0.0, 0.5, 0.2604], ["Si", 0.25, 0.75, 0.2604], ["Si", 0.5, 0.0, 0.2604], ["Si", 0.75, 0.25, 0.2604], ["Si", 0.5, 0.5, 0.2604], ["Si", 0.75, 0.75, 0.2604], ["Si", 0.125, 0.375, 0.217], ["Si", 0.375, 0.125, 0.217], ["Si", 0.125, 0.875, 0.217], ["Si", 0.375, 0.625, 0.217], ["Si", 0.625, 0.375, 0.217], ["Si", 0.875, 0.125, 0.217], ["Si", 0.625, 0.875, 0.217], ["Si", 0.875, 0.625, 0.217], ["Si", 0.0, 0.25, 0.1736], ["Si", 0.25, 0.0, 0.1736], ["Si", 0.0, 0.75, 0.1736], ["Si", 0.25, 0.5, 0.1736], ["Si", 0.5, 0.25, 0.1736], ["Si", 0.75, 0.0, 0.1736], ["Si", 0.5, 0.75, 0.1736], ["Si", 0.75, 0.5, 0.1736], ["Si", 0.125, 0.125, 0.1302], ["Si", 0.375, 0.375, 0.1302], ["Si", 0.125, 0.625, 0.1302], ["Si", 0.375, 0.875, 0.1302], ["Si", 0.625, 0.125, 0.1302], ["Si", 0.875, 0.375, 0.1302], ["Si", 0.625, 0.625, 0.1302], ["Si", 0.875, 0.875, 0.1302], ["Si", 0.9973, 0.9995, 0.0861], ["Si", 0.256, 0.2459, 0.0857], ["Si", 0.0037, 0.4917, 0.0863], ["Si", 0.2506, 0.7516, 0.087], ["Si", 0.5014, 0.9962, 0.0852], ["Si", 0.7497, 0.2538, 0.0853], ["Si", 0.5036, 0.4949, 0.0842], ["Si", 0.7547, 0.7483, 0.0867], ["Si", 0.1339, 0.3705, 0.0418], ["Si", 0.3769, 0.1191, 0.0394], ["Si", 0.122, 0.8717, 0.0429], ["Si", 0.3752, 0.6269, 0.0442], ["Si", 0.6299, 0.3705, 0.0361], ["Si", 0.8757, 0.1295, 0.0427], ["Si", 0.6389, 0.8787, 0.0424], ["Si", 0.8768, 0.6162, 0.0439], ["Si", 0.0202, 0.2325, 0.9988], ["Si", 0.2222, 0.0146, 0.9977], ["Si", 0.0232, 0.7142, 0.002], ["Si", 0.239, 0.5177, 0.9994], ["Si", 0.525, 0.216, 0.9942], ["Si", 0.7452, 0.0207, 0.9955], ["Si", 0.5228, 0.7358, 0.0045], ["Si", 0.739, 0.5264, 0.9938], ["O", 0.904, 0.1243, 0.8003], ["O", 0.6282, 0.1095, 0.9824], ["Sc", 0.5949, 0.6389, 0.9181], ["O", 0.9502, 0.5045, 0.5907], ["Sc", 0.8693, 0.1287, 0.5207], ["Sc", 0.3843, 0.3758, 0.9109], ["O", 0.935, 0.4876, 0.8598], ["O", 0.8208, 0.9783, 0.954], ["O", 0.2919, 0.8082, 0.5833], ["O", 0.1227, 0.6306, 0.5392], ["Sc", 0.4442, 0.3159, 0.7143], ["Sc", 0.8745, 0.8736, 0.6562], ["O", 0.7176, 0.8229, 0.6203], ["Sc", 0.6004, 0.3279, 0.8484], ["Tb", 0.2779, 0.3261, 0.813], ["O", 0.1098, 0.9734, 0.7826], ["Sc", 0.7615, 0.2376, 0.7675], ["Tb", 0.9377, 0.3003, 0.8895], ["O", 0.5553, 0.6667, 0.7987], ["Sc", 0.1803, 0.5788, 0.7585], ["O", 0.2935, 0.4639, 0.8624], ["Tb", 0.0098, 0.2026, 0.6262], ["Tb", 0.4247, 0.8771, 0.6283], ["O", 0.4307, 0.2355, 0.8572], ["Tb", 0.6421, 0.967, 0.7426], ["Tb", 0.8767, 0.7616, 0.7598], ["O", 0.6346, 0.3517, 0.7253], ["O", 0.2358, 0.4116, 0.5668], ["O", 0.3082, 0.4381, 0.7279], ["Sc", 0.5332, 0.1127, 0.5415], ["Sc", 0.3719, 0.3955, 0.5222], ["O", 0.7447, 0.2412, 0.8765], ["O", 0.9647, 0.2371, 0.5581], ["O", 0.7932, 0.0921, 0.7233], ["O", 0.7193, 0.5708, 0.6469], ["O", 0.9711, 0.4818, 0.4772], ["O", 0.7304, 0.3947, 0.8063], ["Tb", 0.4068, 0.9062, 0.908], ["Sc", 0.4335, 0.7477, 0.754], ["O", 0.0355, 0.6672, 0.7898], ["O", 0.5269, 0.8335, 0.5442], ["O", 0.5257, 0.6124, 0.718], ["Sc", 0.6065, 0.8077, 0.836], ["O", 0.4774, 0.4277, 0.8016], ["Sc", 0.1293, 0.7563, 0.6795], ["O", 0.215, 0.6144, 0.6394], ["O", 0.9363, 0.3589, 0.6646], ["O", 0.2925, 0.9625, 0.8523], ["O", 0.9703, 0.296, 0.9561], ["O", 0.2453, 0.9493, 0.9514], ["O", 0.9537, 0.0773, 0.8837], ["O", 0.7994, 0.5789, 0.7543], ["O", 0.6176, 0.6221, 0.988], ["O", 0.6188, 0.1373, 0.4489], ["O", 0.9736, 0.0003, 0.6248], ["Tb", 0.3222, 0.2639, 0.617], ["Tb", 0.796, 0.4518, 0.6971], ["Sc", 0.075, 0.3486, 0.7168], ["O", 0.7236, 0.7863, 0.4856], ["Tb", 0.1647, 0.8165, 0.8251], ["O", 0.4267, 0.5591, 0.5532], ["Tb", 0.0347, 0.7909, 0.5113], ["O", 0.0904, 0.157, 0.7126], ["Sc", 0.6162, 0.51, 0.7706], ["O", 0.78, 0.5339, 0.9436], ["O", 0.886, 0.7891, 0.5552], ["O", 0.1113, 0.418, 0.7792], ["O", 0.1214, 0.6524, 0.4482], ["O", 0.3049, 0.4667, 0.9575], ["O", 0.4462, 0.4097, 0.6536], ["Sc", 0.4448, 0.0704, 0.8217], ["O", 0.4737, 0.4803, 0.4748], ["O", 0.4839, 0.9073, 0.7845], ["Sc", 0.1456, 0.9558, 0.5998], ["O", 0.5054, 0.8674, 0.697], ["O", 0.4638, 0.2562, 0.9502], ["O", 0.3204, 0.7761, 0.4782], ["O", 0.1556, 0.9317, 0.5349], ["Sc", 0.9671, 0.0485, 0.7422], ["O", 0.9618, 0.7588, 0.9574], ["Tb", 0.7592, 0.0576, 0.8538], ["O", 0.3507, 0.1645, 0.771], ["Tb", 0.012, 0.9453, 0.9323], ["O", 0.2328, 0.908, 0.661], ["O", 0.1601, 0.3464, 0.652], ["O", 0.116, 0.1393, 0.4481], ["Tb", 0.2637, 0.0568, 0.7184], ["O", 0.9046, 0.3459, 0.7476], ["O", 0.9723, 0.7221, 0.6418], ["Sc", 0.0613, 0.5033, 0.6422], ["O", 0.0601, 0.5524, 0.7059], ["O", 0.1153, 0.2503, 0.8494], ["O", 0.6841, 0.6102, 0.5589], ["O", 0.6281, 0.1358, 0.7993], ["O", 0.2755, 0.7035, 0.7175], ["O", 0.4902, 0.7815, 0.9565], ["Sc", 0.3648, 0.5661, 0.6798], ["O", 0.9475, 0.9898, 0.4805], ["Sc", 0.7126, 0.8616, 0.5532], ["Tb", 0.552, 0.6608, 0.5103], ["Tb", 0.5625, 0.5106, 0.6036], ["O", 0.806, 0.2493, 0.4798], ["O", 0.2578, 0.3123, 0.4806], ["O", 0.3812, 0.1725, 0.6806], ["Tb", 0.0481, 0.4259, 0.537], ["O", 0.1066, 0.1101, 0.9827], ["O", 0.7128, 0.0497, 0.5455], ["O", 0.7199, 0.7198, 0.8809], ["O", 0.0287, 0.8176, 0.8759], ["Sc", 0.2636, 0.6239, 0.5768], ["O", 0.468, 0.7295, 0.8767], ["O", 0.6172, 0.6291, 0.4399], ["O", 0.129, 0.6157, 0.9865], ["O", 0.3011, 0.6787, 0.7999], ["O", 0.5352, 0.4784, 0.889], ["O", 0.4758, 0.6717, 0.6352], ["Sc", 0.419, 0.578, 0.8401], ["O", 0.4485, 0.0266, 0.4882], ["O", 0.9931, 0.8732, 0.7123], ["O", 0.4207, 0.0335, 0.5802], ["O", 0.7519, 0.8219, 0.7078], ["O", 0.4779, 0.2869, 0.5587], ["O", 0.1831, 0.1274, 0.6061], ["Sc", 0.0648, 0.09, 0.8335], ["Sc", 0.9282, 0.4782, 0.7954], ["Sc", 0.3442, 0.9008, 0.5282], ["O", 0.7517, 0.8811, 0.7989], ["Sc", 0.6259, 0.7223, 0.6743], ["O", 0.5648, 0.9735, 0.8674], ["Tb", 0.9024, 0.6545, 0.8982], ["Sc", 0.8381, 0.6483, 0.5959]]}, "structure_after_r2scan": {"lattice_angstrom": [[10.88, 0.0, 0.0], [0.0, 10.88, 0.0], [0.0, 0.0, 31.33]], "sites_fractional": [["Si", 0.0187, 0.0259, 0.4352], ["Si", 0.2126, 0.2479, 0.4372], ["Si", 0.0208, 0.5391, 0.4335], ["Si", 0.2507, 0.7315, 0.4343], ["Si", 0.5065, 0.0409, 0.4384], ["Si", 0.7384, 0.2225, 0.4357], ["Si", 0.5217, 0.5131, 0.4259], ["Si", 0.719, 0.7457, 0.4352], ["Si", 0.1163, 0.3858, 0.3909], ["Si", 0.3664, 0.1427, 0.3945], ["Si", 0.1359, 0.881, 0.3947], ["Si", 0.3743, 0.6203, 0.3871], ["Si", 0.6392, 0.3701, 0.3909], ["Si", 0.8745, 0.1201, 0.3896], ["Si", 0.6116, 0.8882, 0.394], ["Si", 0.8736, 0.6426, 0.393], ["Si", 0.9971, 0.2524, 0.3474], ["Si", 0.2546, 0.0061, 0.3489], ["Si", 0.0052, 0.7586, 0.3488], ["Si", 0.2474, 0.4965, 0.3458], ["Si", 0.5015, 0.2529, 0.3483], ["Si", 0.7469, 0.9972, 0.3474], ["Si", 0.4996, 0.7547, 0.3474], ["Si", 0.757, 0.5051, 0.3482], ["Si", 0.125, 0.125, 0.3038], ["Si", 0.375, 0.375, 0.3038], ["Si", 0.125, 0.625, 0.3038], ["Si", 0.375, 0.875, 0.3038], ["Si", 0.625, 0.125, 0.3038], ["Si", 0.875, 0.375, 0.3038], ["Si", 0.625, 0.625, 0.3038], ["Si", 0.875, 0.875, 0.3038], ["Si", 0.0, 0.0, 0.2604], ["Si", 0.25, 0.25, 0.2604], ["Si", 0.0, 0.5, 0.2604], ["Si", 0.25, 0.75, 0.2604], ["Si", 0.5, 0.0, 0.2604], ["Si", 0.75, 0.25, 0.2604], ["Si", 0.5, 0.5, 0.2604], ["Si", 0.75, 0.75, 0.2604], ["Si", 0.125, 0.375, 0.217], ["Si", 0.375, 0.125, 0.217], ["Si", 0.125, 0.875, 0.217], ["Si", 0.375, 0.625, 0.217], ["Si", 0.625, 0.375, 0.217], ["Si", 0.875, 0.125, 0.217], ["Si", 0.625, 0.875, 0.217], ["Si", 0.875, 0.625, 0.217], ["Si", 0.0, 0.25, 0.1736], ["Si", 0.25, 0.0, 0.1736], ["Si", 0.0, 0.75, 0.1736], ["Si", 0.25, 0.5, 0.1736], ["Si", 0.5, 0.25, 0.1736], ["Si", 0.75, 0.0, 0.1736], ["Si", 0.5, 0.75, 0.1736], ["Si", 0.75, 0.5, 0.1736], ["Si", 0.125, 0.125, 0.1302], ["Si", 0.375, 0.375, 0.1302], ["Si", 0.125, 0.625, 0.1302], ["Si", 0.375, 0.875, 0.1302], ["Si", 0.625, 0.125, 0.1302], ["Si", 0.875, 0.375, 0.1302], ["Si", 0.625, 0.625, 0.1302], ["Si", 0.875, 0.875, 0.1302], ["Si", 0.9985, 0.9981, 0.0866], ["Si", 0.2563, 0.2445, 0.0857], ["Si", 0.0054, 0.4889, 0.0867], ["Si", 0.2508, 0.75, 0.0872], ["Si", 0.5019, 0.9943, 0.0857], ["Si", 0.7503, 0.252, 0.086], ["Si", 0.5041, 0.4937, 0.0849], ["Si", 0.7548, 0.7466, 0.0871], ["Si", 0.1333, 0.3669, 0.0414], ["Si", 0.3754, 0.1141, 0.04], ["Si", 0.1192, 0.8673, 0.0431], ["Si", 0.3749, 0.6238, 0.0448], ["Si", 0.6266, 0.3654, 0.0374], ["Si", 0.8762, 0.1273, 0.044], ["Si", 0.6369, 0.8745, 0.0428], ["Si", 0.8745, 0.6105, 0.0453], ["Si", 0.0191, 0.2268, 0.9991], ["Si", 0.2204, 0.0083, 0.9984], ["Si", 0.0206, 0.7059, 0.0035], ["Si", 0.241, 0.5141, 1.0], ["Si", 0.524, 0.2092, 0.9957], ["Si", 0.7456, 0.0165, 0.9985], ["Si", 0.522, 0.7301, 0.005], ["Si", 0.735, 0.5184, 0.9963], ["O", 0.8989, 0.1124, 0.7996], ["O", 0.631, 0.1069, 0.9841], ["Sc", 0.587, 0.6216, 0.9188], ["O", 0.9587, 0.4851, 0.5889], ["Sc", 0.8759, 0.1181, 0.5187], ["Sc", 0.3797, 0.3626, 0.9122], ["O", 0.9322, 0.4674, 0.8598], ["O", 0.8234, 0.9701, 0.958], ["O", 0.3034, 0.8033, 0.5824], ["O", 0.1279, 0.6233, 0.5396], ["Sc", 0.4566, 0.3181, 0.7081], ["Sc", 0.8714, 0.8597, 0.656], ["O", 0.7021, 0.8256, 0.6206], ["Sc", 0.593, 0.303, 0.8467], ["Tb", 0.273, 0.2962, 0.8134], ["O", 0.0575, 0.92, 0.7891], ["Sc", 0.7622, 0.2214, 0.7657], ["Tb", 0.9311, 0.2781, 0.8886], ["O", 0.554, 0.6431, 0.7992], ["Sc", 0.1848, 0.555, 0.7557], ["O", 0.2903, 0.4405, 0.8619], ["Tb", 0.0138, 0.1833, 0.624], ["Tb", 0.4634, 0.8653, 0.6188], ["O", 0.4264, 0.2092, 0.8558], ["Tb", 0.64, 0.9485, 0.7419], ["Tb", 0.8843, 0.7522, 0.7626], ["O", 0.644, 0.3448, 0.723], ["O", 0.2434, 0.4017, 0.5679], ["O", 0.3156, 0.4298, 0.7238], ["Sc", 0.5444, 0.1091, 0.5375], ["Sc", 0.3758, 0.3916, 0.5208], ["O", 0.7367, 0.2199, 0.8756], ["O", 0.9765, 0.2224, 0.5561], ["O", 0.795, 0.0717, 0.722], ["O", 0.7258, 0.5607, 0.6442], ["O", 0.9703, 0.489, 0.478], ["O", 0.728, 0.3719, 0.8059], ["Tb", 0.4001, 0.8889, 0.9073], ["Sc", 0.4314, 0.7245, 0.7545], ["O", 0.0375, 0.6358, 0.7897], ["O", 0.53, 0.8311, 0.5468], ["O", 0.5275, 0.5971, 0.7168], ["Sc", 0.6011, 0.7864, 0.836], ["O", 0.4774, 0.4042, 0.7998], ["Sc", 0.1254, 0.7392, 0.6789], ["O", 0.2153, 0.6017, 0.6381], ["O", 0.9404, 0.3377, 0.6635], ["O", 0.2823, 0.9388, 0.8503], ["O", 0.9693, 0.2857, 0.9554], ["O", 0.2425, 0.9427, 0.9518], ["O", 0.9446, 0.0523, 0.8829], ["O", 0.8054, 0.5641, 0.7572], ["O", 0.615, 0.6146, 0.9894], ["O", 0.6188, 0.1372, 0.4518], ["O", 0.9738, 0.9829, 0.624], ["Tb", 0.3337, 0.2446, 0.6131], ["Tb", 0.8102, 0.4484, 0.6966], ["Sc", 0.0738, 0.3236, 0.7156], ["O", 0.7256, 0.7843, 0.4854], ["Tb", 0.1568, 0.7831, 0.8275], ["O", 0.4305, 0.5522, 0.5517], ["Tb", 0.0349, 0.7785, 0.5091], ["O", 0.0926, 0.134, 0.7139], ["Sc", 0.6218, 0.4902, 0.7708], ["O", 0.7744, 0.5189, 0.9459], ["O", 0.8909, 0.7789, 0.556], ["O", 0.1176, 0.3933, 0.7765], ["O", 0.1246, 0.6499, 0.4481], ["O", 0.3077, 0.4665, 0.9574], ["O", 0.4508, 0.4001, 0.65], ["Sc", 0.4341, 0.0437, 0.8198], ["O", 0.4745, 0.4767, 0.4735], ["O", 0.4834, 0.8809, 0.7845], ["Sc", 0.1486, 0.933, 0.6013], ["O", 0.508, 0.8544, 0.6939], ["O", 0.4608, 0.2459, 0.9515], ["O", 0.3255, 0.769, 0.4781], ["O", 0.1568, 0.9181, 0.5348], ["Sc", 0.9652, 0.0277, 0.742], ["O", 0.9536, 0.7443, 0.9592], ["Tb", 0.7515, 0.0365, 0.8513], ["O", 0.3288, 0.1212, 0.7724], ["Tb", 0.0095, 0.9279, 0.9345], ["O", 0.2245, 0.8862, 0.6607], ["O", 0.167, 0.3222, 0.6512], ["O", 0.1142, 0.1371, 0.4492], ["Tb", 0.2732, 0.0427, 0.7083], ["O", 0.9066, 0.3298, 0.7468], ["O", 0.9671, 0.7093, 0.6405], ["Sc", 0.0728, 0.4769, 0.6401], ["O", 0.0577, 0.5297, 0.7034], ["O", 0.1096, 0.2247, 0.8492], ["O", 0.6884, 0.6093, 0.5571], ["O", 0.6232, 0.117, 0.7965], ["O", 0.2737, 0.6871, 0.7168], ["O", 0.4883, 0.7703, 0.9563], ["Sc", 0.3675, 0.5598, 0.6767], ["O", 0.9518, 0.9802, 0.4795], ["Sc", 0.7201, 0.8525, 0.5528], ["Tb", 0.5518, 0.6597, 0.5091], ["Tb", 0.5705, 0.4962, 0.6003], ["O", 0.8107, 0.2449, 0.4803], ["O", 0.2437, 0.3157, 0.4824], ["O", 0.398, 0.166, 0.6787], ["Tb", 0.0591, 0.4102, 0.5334], ["O", 0.1067, 0.1053, 0.9839], ["O", 0.7205, 0.0413, 0.5445], ["O", 0.7135, 0.7004, 0.8817], ["O", 0.026, 0.7902, 0.8794], ["Sc", 0.2692, 0.6181, 0.5763], ["O", 0.4604, 0.7081, 0.8765], ["O", 0.6183, 0.628, 0.4395], ["O", 0.1304, 0.6124, 0.9876], ["O", 0.301, 0.6508, 0.7985], ["O", 0.5305, 0.4594, 0.8884], ["O", 0.4807, 0.6553, 0.6327], ["Sc", 0.4181, 0.5529, 0.8391], ["O", 0.4495, 0.0194, 0.4871], ["O", 0.9915, 0.856, 0.7101], ["O", 0.4319, 0.041, 0.579], ["O", 0.7537, 0.7994, 0.7088], ["O", 0.4878, 0.2842, 0.5556], ["O", 0.1934, 0.1022, 0.6105], ["Sc", 0.0545, 0.0625, 0.8337], ["Sc", 0.9351, 0.4619, 0.7956], ["Sc", 0.3412, 0.8981, 0.5262], ["O", 0.7458, 0.8643, 0.7996], ["Sc", 0.6266, 0.7072, 0.6742], ["O", 0.5578, 0.9523, 0.8665], ["Tb", 0.8964, 0.6326, 0.9004], ["Sc", 0.8485, 0.6295, 0.5936]]}, "definitions": "The barrier for holes is the channel's valence edge less the insulator's, and that for electrons is the insulator's conduction edge less the channel's. By our own rule, the glass's valence edge passes over one filled level for every 20 anions, which in oxides usually puts it 0.2 to 0.7 eV under the highest, and with nitrogen can put it further. Its conduction edge passes over up to as many empty levels that are spread over fewer than ten atoms.", "run_times": ["r²SCAN and HSE06 on the channel's crystal in our DFT code (8 atoms): 26 s on 16 vCPUs (Intel Xeon).", "melt, quench and vibrations of the glass with PET-MAD, 6 runs (100 atoms): 1,749 to 2,711 s each on 4 vCPUs (AMD EPYC).", "r²SCAN relaxation of the glass in our DFT code, 6 runs (100 atoms): 180 to 730 s each on 16 vCPUs (AMD EPYC, Intel Xeon).", "levels of the glass in our DFT code, once with HSE06 and twice with dielectric-dependent PBE0, 6 runs (100 atoms): 211 to 545 s each on 16 vCPUs (AMD EPYC, Intel Xeon).", "melt and quench of the insulator on the channel with PET-MAD, 10 runs (219 atoms): 532 to 1,207 s each on 16 vCPUs (AMD EPYC, Intel Xeon).", "r²SCAN relaxation of the stack in our DFT code, 10 runs (219 atoms): 108 to 505 s each on 16 vCPUs (AMD EPYC, Intel Xeon)."]}